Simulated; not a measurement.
{"formula": "Ba2LaAsO6", "space_group": "Fm-3m", "property": "spin–orbit splittings at the band edges", "method": {"name": "r²SCAN with spin–orbit coupling", "program": "dft", "known_error": "In our tests on 11 semiconductors with no atom heavier than tellurium, r²SCAN's split-off energies were typically 5% under the measured ones (in Carrier and Wei, arXiv:cond-mat/0403409), while its gaps are usually too narrow, and its spin splittings have had only one test against measurement (Sakano et al., arXiv:1205.3005)."}, "notes": ["The bands, and so the gap, were made self-consistent with spin–orbit coupling, with no atom moved.", "The crystal has an inversion, which with time reversal keeps every level twofold, so no band's spins are split.", "The remaining notes are on the crystal's structure and ground state.", "The gap in r²SCAN is typically 20 to 30% too narrow, by our tests."], "structure": {"cell": {"a": 8.411}, "sites": [["Ba", "8c", 0.25, 0.25, 0.25], ["La", "4a", 0, 0, 0], ["As", "4b", 0.5, 0.5, 0.5], ["O", "24e", 0.2793, 0, 0]], "relaxed_in": "r²SCAN", "starting_structure": "a calculated one from the Alexandria database"}, "values": {"r²SCAN_gap_without_the_coupling_eV": 4.53, "r²SCAN_gap_with_the_coupling_eV": 4.53, "valence_top_at": "Γ", "conduction_bottom_at": "X", "valence_split_off_energy_eV": 0.018, "valence_spin_splitting_meV": 0, "valence_spin_splitting_coefficient_α_eV_Å": 0, "conduction_spin_splitting_meV": 0, "conduction_spin_splitting_coefficient_α_eV_Å": 0}, "ground_state": {"method": "r²SCAN", "program": "dft", "energy_above_hull_meV_per_atom": 78, "magnetic_order": "none"}, "notes_on_the_results": {"notes": ["Without the coupling, the valence edge at Γ is a threefold level. With it, the edge there is fourfold, counting spins, and a twofold level lies 18 meV lower, which is the split-off energy.", "Without the coupling, the conduction edge isn't a threefold level that lies clear of the other bands, so it gets no split-off energy."]}, "run_times": {"this_property": ["r²SCAN+SOC single point with band energies (10 atoms, 4×4×4 k-mesh, with a search for the band edges): 14 s on 16 vCPUs (AMD EPYC)."]}}